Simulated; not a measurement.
{"formula": "YInO3", "space_group": "Pnma", "property": "spin–orbit splittings at the band edges", "method": {"name": "r²SCAN with spin–orbit coupling", "program": "dft", "known_error": "In our tests on 11 semiconductors with no atom heavier than tellurium, r²SCAN's split-off energies were typically 5% under the measured ones (in Carrier and Wei, arXiv:cond-mat/0403409), while its gaps are usually too narrow, and its spin splittings have had only one test against measurement (Sakano et al., arXiv:1205.3005)."}, "notes": ["The bands, and so the gap, were made self-consistent with spin–orbit coupling, with no atom moved.", "The crystal has an inversion, which with time reversal keeps every level twofold, so no band's spins are split.", "The remaining notes are on the crystal's structure and ground state.", "The gap in r²SCAN is typically 20 to 30% too narrow, by our tests."], "caution": "The crystal's structure or ground state is in some doubt; see the notes after the results.", "values": {"r²SCAN_gap_without_the_coupling_eV": 3.43, "r²SCAN_gap_with_the_coupling_eV": 3.43, "valence_top_at": "Γ", "conduction_bottom_at": "Γ", "valence_spin_splitting_meV": 0, "valence_spin_splitting_coefficient_α_eV_Å": 0, "conduction_spin_splitting_meV": 0, "conduction_spin_splitting_coefficient_α_eV_Å": 0}, "measured": ["Measured on YInO3 (P63cm): band gap 3.8 eV (powder, diffuse reflectance edge)."], "structure": {"cell": {"a": 5.809, "b": 8.117, "c": 5.483}, "sites": [["Y", "4c", 0.065, 0.25, 0.4771], ["In", "4a", 0, 0, 0], ["O", "4c", 0.4309, 0.25, 0.6429], ["O", "8d", 0.1913, 0.5744, 0.6872]], "relaxed_in": "r²SCAN", "starting_structure": "a calculated one from the Materials Cloud three-dimensional crystals database, as copied in the data set Massive Atomic Diversity"}, "ground_state": {"method": "r²SCAN", "program": "dft", "energy_above_hull_meV_per_atom": 44, "magnetic_order": "none"}, "notes_on_the_results": {"notes": ["Without the coupling, neither edge is a threefold level that lies clear of the other bands, so no split-off energy is given.", "The remaining notes are on the crystal's structure and ground state.", "Another structure of this formula, a measured one (COD 4031663) in space group P6_3cm, lies 40 meV per atom below the crystal."]}, "run_times": {"this_property": ["r²SCAN+SOC single point with band energies (20 atoms, 36 k-points, with a search for the band edges): 3.3 min on 16 vCPUs (AMD EPYC)."]}}